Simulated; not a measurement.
{"series": "Guests at the coherent interface of Ir(111) with Ru(0001)", "what_changes": "the guest", "about": "These values are gathered from the members' own records, and the series may have further members that aren't given here. A pair of members is compared in the methods that have both. The methods disagree on it if two put it in opposite orders, each by more than any stated margin, and it's otherwise too close to tell if one is within that margin. Signs are counted likewise. A percentage is null where the mean size is within the margin. Agreement between methods doesn't show that they're right.", "quantities": [{"quantity": "segregation energy, in eV: the guest's lowest form at the interface less its lowest in the bulk, so negative where it's bound", "methods_and_checks": [{"for": ["H", "B", "C", "N", "O", "F", "Mg", "Al", "Si", "P", "S", "Cl", "Ti", "Cu", "Zn", "Mo", "Ru", "Ag", "Sn", "W", "Th"], "about": "r²SCAN relaxations, from a learned potential's search, with the other methods as single points on those structures, scaled to their own lattices. They're at 0 K, with one guest in a small periodic cell. In our tests on 6 cases at interfaces, twice the area moved the lowest segregation energy by 0.04 eV on average (8% of the mean size, and at most 0.11 eV), and the change in the work of separation by 0.07 eV on average (8% of the mean size, and at most 0.18 eV). Harder searches on other potentials found a form over 0.05 eV lower, in the bulk or at the interface, in none of 20 random cases, and on the faces in 4 of 20. None of those tests had a compound wire or SiO2. Too few measurements could be compared to pass or fail our segregation energies at interfaces. Against the only one, a loosely measured enthalpy at Al's interface with Al₂O₃, r²SCAN bound the guest too weakly, by 57% of the measured size."}, {"for": ["Mn", "Co"], "about": "r²SCAN relaxations, from a learned potential's search, with the other methods as single points on those structures, scaled to their own lattices. They're at 0 K, with one guest in a small periodic cell. In our tests on 6 cases at interfaces, twice the area moved the lowest segregation energy by 0.04 eV on average (8% of the mean size, and at most 0.11 eV), and the change in the work of separation by 0.07 eV on average (8% of the mean size, and at most 0.18 eV). Harder searches on other potentials found a form over 0.05 eV lower, in the bulk or at the interface, in none of 20 random cases, and on the faces in 4 of 20. None of those tests had a compound wire or SiO2. Too few measurements could be compared to pass or fail our segregation energies at interfaces. Against the only one, a loosely measured enthalpy at Al's interface with Al₂O₃, r²SCAN bound the guest too weakly, by 57% of the measured size."}], "members": [{"member": "H", "r²SCAN": -0.37, "PBEsol": -0.35, "RPBE": -0.33}, {"member": "B", "r²SCAN": -0.23, "PBEsol": -0.24, "RPBE": -0.21}, {"member": "C", "r²SCAN": -0.5, "PBEsol": -0.47, "RPBE": -0.44}, {"member": "N", "r²SCAN": -0.74, "PBEsol": -0.79, "RPBE": -0.71}, {"member": "O", "r²SCAN": -0.71, "PBEsol": -0.79, "RPBE": -0.71}, {"member": "F", "r²SCAN": -0.43, "PBEsol": -0.3, "RPBE": -0.3}, {"member": "Mg", "r²SCAN": 0.04, "PBEsol": 0.02, "RPBE": 0.02}, {"member": "Al", "r²SCAN": 0.05, "PBEsol": 0.04, "RPBE": 0.04}, {"member": "Si", "r²SCAN": 0.02, "PBEsol": 0.01, "RPBE": 0.01}, {"member": "P", "r²SCAN": -0.06, "PBEsol": -0.06, "RPBE": -0.05}, {"member": "S", "r²SCAN": -0.24, "PBEsol": -0.25, "RPBE": -0.24}, {"member": "Cl", "r²SCAN": -0.7, "PBEsol": -0.67, "RPBE": -0.64}, {"member": "Ti", "r²SCAN": 0.16, "PBEsol": 0.14, "RPBE": 0.14}, {"member": "Mn", "r²SCAN": 0.03, "PBEsol": 0.05, "RPBE": 0.03}, {"member": "Co", "r²SCAN": 0.03, "PBEsol": 0.01, "RPBE": 0.01}, {"member": "Cu", "r²SCAN": -0.04, "PBEsol": -0.03, "RPBE": -0.04}, {"member": "Zn", "r²SCAN": -0.01, "PBEsol": -0.01, "RPBE": -0.01}, {"member": "Mo", "r²SCAN": 0.18, "PBEsol": 0.16, "RPBE": 0.16}, {"member": "Ru", "r²SCAN": 0.05, "PBEsol": 0.05, "RPBE": 0.05}, {"member": "Ag", "r²SCAN": -0.11, "PBEsol": -0.1, "RPBE": -0.1}, {"member": "Sn", "r²SCAN": -0.04, "PBEsol": -0.05, "RPBE": -0.04}, {"member": "W", "r²SCAN": 0.18, "PBEsol": 0.16, "RPBE": 0.17}, {"member": "Th", "r²SCAN": 0.0, "PBEsol": -0.03, "RPBE": 0.01}], "agreement": {"margin": 0.05, "PBEsol against r²SCAN": {"on_each_member's_sign": {"agree": 13, "disagree": 0, "too_close_to_tell": 10}, "on_each_pair's_order": {"agree": 203, "disagree": 0, "too_close_to_tell": 50}, "mean_difference": -0.00261, "mean_absolute_difference_as_percent_of_the_mean_size": 11.4, "mean_absolute_difference_in_changes_between_members_as_percent_of_their_mean_size": 11.8}, "RPBE against r²SCAN": {"on_each_member's_sign": {"agree": 12, "disagree": 0, "too_close_to_tell": 11}, "on_each_pair's_order": {"agree": 205, "disagree": 0, "too_close_to_tell": 48}, "mean_difference": 0.0113, "mean_absolute_difference_as_percent_of_the_mean_size": 9.8, "mean_absolute_difference_in_changes_between_members_as_percent_of_their_mean_size": 10.7}}}, {"quantity": "change in the ideal work of separation, in eV for each guest, when the interface is parted into two free faces, with the guest on the face of the wire", "methods_and_checks": [{"for": ["H", "B", "C", "N", "O", "F", "Mg", "Al", "Si", "P", "S", "Cl", "Ti", "Cu", "Zn", "Mo", "Ru", "Ag", "Sn", "W", "Th"], "about": "r²SCAN relaxations, from a learned potential's search, with the other methods as single points on those structures, scaled to their own lattices. They're at 0 K, with one guest in a small periodic cell. In our tests on 6 cases at interfaces, twice the area moved the lowest segregation energy by 0.04 eV on average (8% of the mean size, and at most 0.11 eV), and the change in the work of separation by 0.07 eV on average (8% of the mean size, and at most 0.18 eV). Harder searches on other potentials found a form over 0.05 eV lower, in the bulk or at the interface, in none of 20 random cases, and on the faces in 4 of 20. None of those tests had a compound wire or SiO2. This sort missed its lab check, of the sign of a guest's effect on adhesion. With the guest in the lowest form that counted on either face, r²SCAN (in some cases r²SCAN+rVV10) had the right sign in 12 of 13 cases where it lowers a measured adhesion, and in 6 of 11 where it raises one (3 of 11 before we found values on oxides' faces unsound, and stopped counting them). With the guest kept on the wire's face those were 9 of 13 and 9 of 11. Most of the measurements are loose, and a bare face can be far more reactive than a real one."}, {"for": ["Mn", "Co"], "about": "r²SCAN relaxations, from a learned potential's search, with the other methods as single points on those structures, scaled to their own lattices. They're at 0 K, with one guest in a small periodic cell. In our tests on 6 cases at interfaces, twice the area moved the lowest segregation energy by 0.04 eV on average (8% of the mean size, and at most 0.11 eV), and the change in the work of separation by 0.07 eV on average (8% of the mean size, and at most 0.18 eV). Harder searches on other potentials found a form over 0.05 eV lower, in the bulk or at the interface, in none of 20 random cases, and on the faces in 4 of 20. None of those tests had a compound wire or SiO2. This sort missed its lab check, of the sign of a guest's effect on adhesion. With the guest in the lowest form that counted on either face, r²SCAN (in some cases r²SCAN+rVV10) had the right sign in 12 of 13 cases where it lowers a measured adhesion, and in 6 of 11 where it raises one (3 of 11 before we found values on oxides' faces unsound, and stopped counting them). With the guest kept on the wire's face those were 9 of 13 and 9 of 11. Most of the measurements are loose, and a bare face can be far more reactive than a real one."}], "members": [{"member": "H", "note": "The clean Ir parts more easily within itself, so this isn't where the joint would break, and its own atoms may also gain by staying on the other face.", "r²SCAN": -1.25, "PBEsol": -1.09, "RPBE": -1.15}, {"member": "B", "note": "The clean Ir parts more easily within itself, so this isn't where the joint would break, and its own atoms may also gain by staying on the other face.", "r²SCAN": -1.11, "PBEsol": -1.04, "RPBE": -0.89}, {"member": "C", "note": "The clean Ir parts more easily within itself, so this isn't where the joint would break, and its own atoms may also gain by staying on the other face.", "r²SCAN": -1.85, "PBEsol": -1.68, "RPBE": -1.68}, {"member": "N", "note": "The clean Ir parts more easily within itself, so this isn't where the joint would break, and its own atoms may also gain by staying on the other face.", "r²SCAN": -2.32, "PBEsol": -2.44, "RPBE": -2.34}, {"member": "O", "note": "The clean Ir parts more easily within itself, so this isn't where the joint would break, and its own atoms may also gain by staying on the other face.", "r²SCAN": -3.03, "PBEsol": -3.27, "RPBE": -2.98}, {"member": "F", "note": "The clean Ir parts more easily within itself, so this isn't where the joint would break, and its own atoms may also gain by staying on the other face.", "r²SCAN": -3.91, "PBEsol": -4.18, "RPBE": -4.03}, {"member": "Mg", "note": "The clean Ir parts more easily within itself, so this isn't where the joint would break, and its own atoms may also gain by staying on the other face.", "r²SCAN": -0.75, "PBEsol": -0.86, "RPBE": -0.67}, {"member": "Al", "note": "The clean Ir parts more easily within itself, so this isn't where the joint would break, and its own atoms may also gain by staying on the other face.", "r²SCAN": -0.41, "RPBE": -0.34}, {"member": "Si", "note": "The clean Ir parts more easily within itself, so this isn't where the joint would break, and its own atoms may also gain by staying on the other face.", "r²SCAN": -0.95, "PBEsol": -0.83, "RPBE": -0.87}, {"member": "P", "note": "The clean Ir parts more easily within itself, so this isn't where the joint would break, and its own atoms may also gain by staying on the other face.", "r²SCAN": -3.51, "PBEsol": -3.24, "RPBE": -3.25}, {"member": "S", "note": "The clean Ir parts more easily within itself, so this isn't where the joint would break, and its own atoms may also gain by staying on the other face.", "r²SCAN": -4.78, "PBEsol": -4.56, "RPBE": -4.43}, {"member": "Cl", "note": "The clean Ir parts more easily within itself, so this isn't where the joint would break, and its own atoms may also gain by staying on the other face.", "r²SCAN": -5.57, "PBEsol": -5.33, "RPBE": -5.26}, {"member": "Ti", "note": "The clean Ir parts more easily within itself, so this isn't where the joint would break, and its own atoms may also gain by staying on the other face.", "r²SCAN": -0.63, "PBEsol": -0.55, "RPBE": -0.55}, {"member": "Mn", "note": "The clean Ir parts more easily within itself, so this isn't where the joint would break, and its own atoms may also gain by staying on the other face.", "r²SCAN": -0.34, "PBEsol": -0.29, "RPBE": -0.29}, {"member": "Co", "note": "The clean Ir parts more easily within itself, so this isn't where the joint would break, and its own atoms may also gain by staying on the other face.", "r²SCAN": -0.33, "PBEsol": -0.18, "RPBE": -0.22}, {"member": "Cu", "note": "The clean Ir parts more easily within itself, so this isn't where the joint would break, and its own atoms may also gain by staying on the other face.", "r²SCAN": -0.3, "PBEsol": -0.34, "RPBE": -0.33}, {"member": "Zn", "note": "The clean Ir parts more easily within itself, so this isn't where the joint would break, and its own atoms may also gain by staying on the other face.", "r²SCAN": -0.62, "PBEsol": -0.68, "RPBE": -0.64}, {"member": "Mo", "note": "The clean Ir parts more easily within itself, so this isn't where the joint would break, and its own atoms may also gain by staying on the other face.", "r²SCAN": -0.5, "PBEsol": -0.45, "RPBE": -0.45}, {"member": "Ru", "note": "The clean Ir parts more easily within itself, so this isn't where the joint would break, and its own atoms may also gain by staying on the other face.", "r²SCAN": -0.16, "PBEsol": -0.14, "RPBE": -0.14}, {"member": "Ag", "note": "The clean Ir parts more easily within itself, so this isn't where the joint would break, and its own atoms may also gain by staying on the other face.", "r²SCAN": -1.33, "PBEsol": -1.23, "RPBE": -1.54}, {"member": "Sn", "note": "The clean Ir parts more easily within itself, so this isn't where the joint would break, and its own atoms may also gain by staying on the other face.", "r²SCAN": -2.07, "PBEsol": -2.1, "RPBE": -2.09}, {"member": "W", "note": "The clean Ir parts more easily within itself, so this isn't where the joint would break, and its own atoms may also gain by staying on the other face.", "r²SCAN": -0.53, "PBEsol": -0.47, "RPBE": -0.47}, {"member": "Th", "note": "The clean Ir parts more easily within itself, so this isn't where the joint would break, and its own atoms may also gain by staying on the other face.", "r²SCAN": -4.39, "PBEsol": -4.2, "RPBE": -3.81}]}, {"quantity": "change in the ideal work of separation, in eV for each guest, when the interface is parted into two free faces, with the guest on the face of the other material", "methods_and_checks": [{"for": ["H", "B", "C", "N", "O", "F", "Mg", "Al", "Si", "P", "S", "Cl", "Ti", "Cu", "Zn", "Mo", "Ru", "Ag", "Sn", "W", "Th"], "about": "r²SCAN relaxations, from a learned potential's search, with the other methods as single points on those structures, scaled to their own lattices. They're at 0 K, with one guest in a small periodic cell. In our tests on 6 cases at interfaces, twice the area moved the lowest segregation energy by 0.04 eV on average (8% of the mean size, and at most 0.11 eV), and the change in the work of separation by 0.07 eV on average (8% of the mean size, and at most 0.18 eV). Harder searches on other potentials found a form over 0.05 eV lower, in the bulk or at the interface, in none of 20 random cases, and on the faces in 4 of 20. None of those tests had a compound wire or SiO2. This sort missed its lab check, of the sign of a guest's effect on adhesion. With the guest in the lowest form that counted on either face, r²SCAN (in some cases r²SCAN+rVV10) had the right sign in 12 of 13 cases where it lowers a measured adhesion, and in 6 of 11 where it raises one (3 of 11 before we found values on oxides' faces unsound, and stopped counting them). With the guest kept on the wire's face those were 9 of 13 and 9 of 11. Most of the measurements are loose, and a bare face can be far more reactive than a real one."}, {"for": ["Mn", "Co"], "about": "r²SCAN relaxations, from a learned potential's search, with the other methods as single points on those structures, scaled to their own lattices. They're at 0 K, with one guest in a small periodic cell. In our tests on 6 cases at interfaces, twice the area moved the lowest segregation energy by 0.04 eV on average (8% of the mean size, and at most 0.11 eV), and the change in the work of separation by 0.07 eV on average (8% of the mean size, and at most 0.18 eV). Harder searches on other potentials found a form over 0.05 eV lower, in the bulk or at the interface, in none of 20 random cases, and on the faces in 4 of 20. None of those tests had a compound wire or SiO2. This sort missed its lab check, of the sign of a guest's effect on adhesion. With the guest in the lowest form that counted on either face, r²SCAN (in some cases r²SCAN+rVV10) had the right sign in 12 of 13 cases where it lowers a measured adhesion, and in 6 of 11 where it raises one (3 of 11 before we found values on oxides' faces unsound, and stopped counting them). With the guest kept on the wire's face those were 9 of 13 and 9 of 11. Most of the measurements are loose, and a bare face can be far more reactive than a real one."}], "members": [{"member": "H", "note": "The clean Ir parts more easily within itself, so this isn't where the joint would break, and its own atoms may also gain by staying on the other face.", "r²SCAN": -1.37, "PBEsol": -1.29, "RPBE": -1.26}, {"member": "B", "note": "The clean Ir parts more easily within itself, so this isn't where the joint would break, and its own atoms may also gain by staying on the other face.", "r²SCAN": -0.84, "PBEsol": -0.81, "RPBE": -0.63}, {"member": "C", "note": "The clean Ir parts more easily within itself, so this isn't where the joint would break, and its own atoms may also gain by staying on the other face.", "r²SCAN": -2.25, "PBEsol": -2.07, "RPBE": -2.02}, {"member": "N", "note": "The clean Ir parts more easily within itself, so this isn't where the joint would break, and its own atoms may also gain by staying on the other face.", "r²SCAN": -3.36, "PBEsol": -3.43, "RPBE": -3.27}, {"member": "O", "note": "The clean Ir parts more easily within itself, so this isn't where the joint would break, and its own atoms may also gain by staying on the other face.", "r²SCAN": -4.25, "PBEsol": -4.42, "RPBE": -4.09}, {"member": "F", "note": "The clean Ir parts more easily within itself, so this isn't where the joint would break, and its own atoms may also gain by staying on the other face.", "r²SCAN": -4.6, "PBEsol": -4.84, "RPBE": -4.57}, {"member": "Mg", "note": "The clean Ir parts more easily within itself, so this isn't where the joint would break, and its own atoms may also gain by staying on the other face.", "r²SCAN": 0.05, "PBEsol": -0.3, "RPBE": 0.05}, {"member": "Al", "note": "The clean Ir parts more easily within itself, so this isn't where the joint would break, and its own atoms may also gain by staying on the other face.", "r²SCAN": 0.87, "PBEsol": 0.7, "RPBE": 0.87}, {"member": "Si", "note": "The clean Ir parts more easily within itself, so this isn't where the joint would break, and its own atoms may also gain by staying on the other face.", "r²SCAN": -0.67, "PBEsol": -0.59, "RPBE": -0.6}, {"member": "P", "note": "The clean Ir parts more easily within itself, so this isn't where the joint would break, and its own atoms may also gain by staying on the other face.", "r²SCAN": -3.48, "PBEsol": -3.23, "RPBE": -3.21}, {"member": "S", "note": "The clean Ir parts more easily within itself, so this isn't where the joint would break, and its own atoms may also gain by staying on the other face.", "r²SCAN": -5.13, "PBEsol": -4.9, "RPBE": -4.77}, {"member": "Cl", "note": "The clean Ir parts more easily within itself, so this isn't where the joint would break, and its own atoms may also gain by staying on the other face.", "r²SCAN": -6.37, "PBEsol": -6.12, "RPBE": -6.05}, {"member": "Ti", "note": "The clean Ir parts more easily within itself, so this isn't where the joint would break, and its own atoms may also gain by staying on the other face.", "r²SCAN": 2.01, "PBEsol": 1.83, "RPBE": 1.88}, {"member": "Mn", "note": "The clean Ir parts more easily within itself, so this isn't where the joint would break, and its own atoms may also gain by staying on the other face.", "r²SCAN": 0.79, "PBEsol": 1.18, "RPBE": 0.92}, {"member": "Co", "note": "The clean Ir parts more easily within itself, so this isn't where the joint would break, and its own atoms may also gain by staying on the other face.", "r²SCAN": 0.75, "PBEsol": 0.96, "RPBE": 0.75}, {"member": "Cu", "note": "The clean Ir parts more easily within itself, so this isn't where the joint would break, and its own atoms may also gain by staying on the other face.", "r²SCAN": 0.08, "PBEsol": -0.02, "RPBE": -0.15}, {"member": "Zn", "note": "The clean Ir parts more easily within itself, so this isn't where the joint would break, and its own atoms may also gain by staying on the other face.", "r²SCAN": -0.17, "PBEsol": -0.35, "RPBE": -0.39}, {"member": "Mo", "note": "The clean Ir parts more easily within itself, so this isn't where the joint would break, and its own atoms may also gain by staying on the other face.", "r²SCAN": 2.13, "PBEsol": 2.23, "RPBE": 2.05}, {"member": "Ru", "note": "The clean Ir parts more easily within itself, so this isn't where the joint would break, and its own atoms may also gain by staying on the other face.", "r²SCAN": 1.43, "PBEsol": 1.61, "RPBE": 1.29}, {"member": "Ag", "note": "The clean Ir parts more easily within itself, so this isn't where the joint would break, and its own atoms may also gain by staying on the other face.", "r²SCAN": -1.31, "PBEsol": -1.25, "RPBE": -1.56}, {"member": "Sn", "note": "The clean Ir parts more easily within itself, so this isn't where the joint would break, and its own atoms may also gain by staying on the other face.", "r²SCAN": -1.74, "PBEsol": -1.83, "RPBE": -1.78}, {"member": "W", "note": "The clean Ir parts more easily within itself, so this isn't where the joint would break, and its own atoms may also gain by staying on the other face.", "r²SCAN": 2.7, "PBEsol": 2.73, "RPBE": 2.57}, {"member": "Th", "note": "The clean Ir parts more easily within itself, so this isn't where the joint would break, and its own atoms may also gain by staying on the other face.", "r²SCAN": -2.68, "PBEsol": -2.59, "RPBE": -2.2}], "agreement": {"margin": 0.05, "PBEsol against r²SCAN": {"on_each_member's_sign": {"agree": 21, "disagree": 0, "too_close_to_tell": 2}, "on_each_pair's_order": {"agree": 246, "disagree": 3, "too_close_to_tell": 4}, "mean_difference": 0.0265, "mean_absolute_difference_as_percent_of_the_mean_size": 7.6, "mean_absolute_difference_in_changes_between_members_as_percent_of_their_mean_size": 7.5}, "RPBE against r²SCAN": {"on_each_member's_sign": {"agree": 21, "disagree": 1, "too_close_to_tell": 1}, "on_each_pair's_order": {"agree": 247, "disagree": 2, "too_close_to_tell": 4}, "mean_difference": 0.0539, "mean_absolute_difference_as_percent_of_the_mean_size": 7.5, "mean_absolute_difference_in_changes_between_members_as_percent_of_their_mean_size": 7.9}}}]}